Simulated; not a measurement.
{"material": "amorphous Hf₅₅Al₄₅ oxide", "nominal_atomic_percent": {"Al": 16.22, "Hf": 19.82, "O": 63.96}, "how_its_cells_were_made": "The learned potential PET-MAD-S 1.6 cooled 6 melts of about 99 atoms (starting temperature 3800 to 4300 K) at 84 to 95 K/ps, with its pressure corrected to DFT's, to 45% of their starting temperature, and then to 300 K in a few ps. VASP, in r²SCAN+rVV10 without spin, then relaxed each glass's atoms and volume at 0 K. Springs kept the hot anions from pairing. So fast a quench leaves more disorder than a real glass has, and the composition may really crystallise or unmix.", "cell": "Number 2 of 6. One cell's values scatter about the glass's.", "atoms_in_the_cell": {"Al": 16, "Hf": 20, "O": 64}, "structure": {"method": "A learned potential's quench, last relaxed in r²SCAN+rVV10 by our DFT code.", "cubic_cell_side_angstrom": 10.491, "positions_angstrom": {"Al": [[6.21, 1.43, 7.7], [4.05, 2.97, 8.56], [7.75, 2.79, 2.96], [6.15, 1.52, 4.97], [5.51, 6.81, 3.96], [1.41, 1.85, 9.55], [8.13, 7.11, 7.39], [3.59, 5.03, 3.11], [8.06, 0.37, 9.33], [6.52, 2.22, 0.31], [2.74, 4.59, 0.41], [6.55, 9.12, 5.77], [0.84, 4.78, 8.54], [3.44, 8.17, 5.08], [9.55, 7.83, 4.84], [5.81, 8.7, 8.81]], "Hf": [[6.16, 4.93, 9.25], [1.49, 7.52, 2.0], [6.7, 9.78, 1.92], [2.86, 0.02, 7.55], [9.81, 10.47, 1.27], [3.91, 5.35, 6.12], [1.78, 10.3, 3.73], [10.18, 9.16, 7.91], [1.09, 2.66, 2.28], [9.0, 7.12, 0.12], [3.78, 10.03, 0.38], [5.18, 6.86, 0.93], [9.5, 3.94, 0.19], [4.48, 1.86, 2.66], [9.74, 2.07, 7.34], [9.25, 0.3, 4.61], [3.01, 7.41, 8.81], [9.41, 5.24, 3.34], [7.46, 4.41, 5.87], [1.41, 3.24, 5.33]], "O": [[6.93, 6.37, 0.02], [8.41, 0.02, 2.74], [0.11, 3.12, 8.98], [2.14, 5.69, 9.37], [5.27, 0.84, 0.84], [9.26, 0.05, 6.81], [0.17, 9.31, 4.66], [5.78, 0.33, 3.44], [0.54, 4.07, 3.78], [3.23, 8.03, 0.44], [8.45, 8.83, 1.01], [0.97, 4.16, 0.89], [5.79, 5.64, 5.4], [6.19, 0.29, 6.21], [8.58, 6.27, 4.91], [9.34, 3.77, 6.41], [8.71, 8.02, 8.82], [9.84, 5.47, 9.32], [4.16, 1.57, 7.5], [2.29, 1.88, 3.98], [4.99, 2.62, 4.34], [3.69, 6.5, 4.33], [6.51, 10.37, 8.75], [7.53, 3.72, 10.28], [0.5, 1.62, 0.58], [5.22, 5.61, 2.62], [9.3, 3.11, 2.12], [2.82, 9.83, 5.64], [6.31, 2.74, 1.98], [0.41, 7.5, 0.35], [2.59, 0.51, 9.7], [0.01, 7.01, 3.4], [7.7, 4.29, 3.84], [3.21, 7.15, 6.73], [6.47, 2.8, 6.48], [4.57, 4.49, 7.83], [8.01, 1.79, 8.29], [3.05, 4.25, 4.69], [3.18, 3.44, 2.01], [5.68, 8.87, 0.22], [5.64, 2.61, 9.26], [7.41, 5.52, 7.66], [9.06, 5.57, 1.43], [0.9, 9.47, 1.91], [7.82, 0.97, 0.46], [2.7, 3.13, 9.65], [4.12, 9.3, 8.57], [2.65, 8.51, 3.46], [5.22, 8.32, 4.99], [1.18, 1.21, 7.81], [1.62, 8.82, 8.16], [3.08, 0.38, 2.1], [9.7, 7.63, 6.64], [0.1, 1.7, 5.48], [6.71, 8.19, 7.26], [8.09, 9.0, 4.88], [5.01, 7.01, 9.04], [7.84, 1.82, 4.45], [1.69, 4.36, 7.0], [2.69, 5.88, 1.81], [4.56, 4.98, 0.08], [0.11, 0.99, 3.05], [6.07, 7.93, 2.56], [9.73, 10.33, 9.54]]}}, "density": {"method": "The volume that VASP's r²SCAN+rVV10 gave after the learned potential's quench.", "known_error": "It was 4% from the measured density (root mean square) in 45 oxide glasses and dense films.", "g_per_cm3": 7.23}, "thermal_conductivity": {"method": "Calculated by the harmonic theory of Allen and Feldman, in r²SCAN+rVV10 without spin, by our plane-wave PAW DFT code. That relaxed the cell's atoms again at its volume, to 0.003 eV/Å, and found its force constants by perturbation theory, at 500 eV and Γ. They were interpolated to 4×4×4 wavevectors, with the long-ranged forces of the Born charges. A mode's diffusivity sums its couplings to the others by the heat flux, and we gave that sum's delta function a Gaussian's standard deviation of 1.3 meV, which is four spacings of the lower half of the modes. The modes have Bose–Einstein statistics, and the structure is frozen at every temperature. Anharmonicity, the long free paths of sound waves, any electrons' heat and a film's interfaces are left out.", "known_error": "It usually reads low, and it failed its check on films. For about 55 bulk oxide glasses at room temperature, it gave a median 0.8 of the measured value, and 0.65 to 1.1 for eight in ten. About a quarter of those were measured as diffusivities, which we multiplied by our own heat capacities. For 19 oxide and nitride films the median was 0.8 too, but that range was 0.5 to 1.6, and it predicted the changes between one laboratory's films no better than assuming none. In–Zn and In–Ga–Zn oxides read 0.45 to 0.75, and no oxide of Hf or Zr could be checked. Other temperatures are nearly unchecked, and the cold values can be much lower still, as Si₃N₄'s was at 100 K.", "at_300_k_w_per_m_k": 0.885, "along_x_y_and_z_at_300_k_w_per_m_k": [0.854, 0.857, 0.944], "by_temperature_w_per_m_k": {"100 K": 0.381, "150 K": 0.556, "200 K": 0.697, "250 K": 0.805, "300 K": 0.885, "400 K": 0.988, "500 K": 1.05, "600 K": 1.08}}, "dielectric_response": {"method": "Perturbation theory in r²SCAN+rVV10 by our DFT code, on a shifted 2×2×2 mesh, with the ions' part from the harmonic modes at Γ. One soft mode can dominate that part in a cell.", "known_error": "These weren't themselves checked against measurements. In 356 oxide cells both constants were a median 2% above those of a method in VASP, whose static constant erred by about 25% against measured oxides. That one was 1.6 to 1.8 times too high for five of nine films with much La or Zr, and only 0.4 to 0.6 of the four highest measured constants, those of Nb₂O₅, SrTa₂O₆, LaLuO₃ and a bismuth borate.", "electronic_dielectric_constant": 3.8, "static_dielectric_constant": 15.1, "mean_born_charges_e": {"Al": 3.0, "Hf": 4.8, "O": -2.25}}, "run_times": ["r²SCAN+rVV10 relaxation, perturbation theory with a field and Allen–Feldman sums in our DFT code (100 atoms): 643 s on 16 vCPUs (AMD EPYC)."]}